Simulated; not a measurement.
{"formula": "Na2MnFe2(PO4)3", "space_group": "C2/c", "property": "Bader charges", "method": {"name": "r²SCAN+U (U = 1.7 eV on Mn and 2.5 eV on Fe), with Bader's analysis of the density", "program": "our DFT code", "known_error": "In our tests on over 100 crystals, our DFT code's and VASP's mean charges of an element differed by 0.01 e in the median, and by about 0.3 e at most, in perchlorates, where our DFT code's match a calculation with all the electrons."}, "notes": ["A Bader charge is not an oxidation state: in a salt it's usually smaller, and in an alloy it also counts how the atoms share the space.", "Our own script averages the atoms' charges, and gives any maximum of the density on a bond between two like atoms of a non-metal or metalloid to those atoms.", "The remaining notes are on the crystal's structure and ground state.", "In our tests on oxides, the gap in r²SCAN with a U missed measured ones by 0.5 eV on average, and was about as often too wide as too narrow.", "r²SCAN+U can choose the wrong magnetic order, or give one to a crystal that really has none."], "structure": {"cell": {"a": 11.897, "b": 12.506, "c": 6.535, "beta": 114.01}, "sites": [["Na", "4a", 0, 0, 0], ["Na", "4e", 0, 0.4817, 0.25], ["Mn", "4e", 0, 0.7698, 0.25], ["Fe", "8f", 0.221, 0.3374, 0.627], ["P", "4e", 0, 0.2123, 0.25], ["P", "8f", 0.2347, 0.3936, 0.1191], ["O", "8f", 0.0432, 0.2841, 0.4615], ["O", "8f", 0.1011, 0.1373, 0.2478], ["O", "8f", 0.1285, 0.096, 0.8299], ["O", "8f", 0.1636, 0.3359, 0.8921], ["O", "8f", 0.1706, 0.4978, 0.6059], ["O", "8f", 0.2223, 0.326, 0.3085]], "relaxed_in": "r²SCAN+U (U = 1.7 eV on Mn and 2.5 eV on Fe)", "starting_structure": "a calculated one from the Materials Cloud three-dimensional crystals database, as copied in the data set Massive Atomic Diversity"}, "values": {"mean_charges_e": {"Na": 0.9, "Mn": 1.6, "Fe": 1.81, "P": 3.88, "O": -1.55}, "mean_basin_volumes_Å3": {"Na": 8.6, "Mn": 10.4, "Fe": 8.4, "P": 2.7, "O": 14.1}}, "ground_state": {"method": "r²SCAN+U", "program": "our DFT code", "energy_above_hull_meV_per_atom": 0, "magnetic_order": "antiferromagnetic"}, "run_times": {"this_property": ["Our DFT code, r²SCAN+U single point with Bader charges (80 atoms, 48 k-points, spin-polarised): 8.8 min on 16 vCPUs (AMD EPYC)."]}}